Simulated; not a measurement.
{"formula": "PtAsS", "space_group": "P2_13", "property": "band gap", "method": {"name": "HSE06, without phonons or spin–orbit coupling", "program": "dft", "known_error": "In our tests HSE06 closed several narrow gaps, of up to 0.3 eV, and an optical one of 0.75 eV. A zero can also be false where the real crystal has a lower symmetry."}, "notes": ["The calculation keeps the crystal's symmetry, so it could miss a gap that needs orbitals or charges to order, or atoms to pair."], "structure": {"cell": {"a": 5.987}, "sites": [["Pt", "4a", 0.0018, 0.0018, 0.0018], ["As", "4a", 0.6145, 0.6145, 0.6145], ["S", "4a", 0.3919, 0.3919, 0.3919]], "relaxed_in": "r²SCAN", "starting_structure": "a calculated one from the Materials Project"}, "values": {"band_gap_eV": 0.0, "band_gap_with_spin_orbit_eV": null}, "ground_state": {"method": "r²SCAN", "program": "dft", "energy_above_hull_meV_per_atom": 72, "band_gap_eV": 0.0, "band_gap_with_spin_orbit_eV": 0.0, "magnetic_order": "none"}, "notes_on_the_results": {"notes": ["HSE06 with spin–orbit coupling wasn't run, since so plain a metal would have no gap with it either."]}, "run_times": {"this_property": ["HSE06 single point with band energies (12 atoms, 5×5×5 k-mesh, bands at 6 k-points): 2.0 min on 16 vCPUs (Intel Xeon Platinum 8259CL).", "HSE06 single point (12 atoms, 5×5×5 k-mesh): 52 s on 16 vCPUs (Intel Xeon).", "Together these used 47 vCPU-minutes."]}}